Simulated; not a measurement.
{"material": "amorphous Fe₆₅B₁₇P₁₃Zr₅", "nominal_atomic_percent": {"B": 17.0, "Fe": 65.0, "P": 13.0, "Zr": 5.0}, "how_its_cells_were_made": "The learned potential PET-OMat-S 1.0 cooled 4 melts of about 100 atoms (starting temperature 2400 to 2700 K) at 67 to 74 K/ps, with its pressure corrected to DFT's, to 45% of their starting temperature, and then to 300 K in a few ps. VASP, in r²SCAN at one k-point, with collinear spin from a ferromagnetic start, then relaxed each glass's atoms and volume at 0 K. So fast a quench leaves more disorder than a real glass has, and the composition may really crystallise or unmix.", "cell": "Number 3 of 4. One cell's values scatter about the glass's.", "atoms_in_the_cell": {"B": 17, "Fe": 65, "P": 13, "Zr": 5}, "structure": {"method": "A learned potential's quench, relaxed in r²SCAN by VASP.", "cubic_cell_side_angstrom": 10.39, "positions_angstrom": {"B": [[4.74, 0.87, 1.56], [3.18, 1.34, 1.91], [5.62, 9.56, 5.36], [8.74, 0.64, 7.37], [0.18, 7.39, 3.59], [5.93, 0.69, 4.53], [2.22, 4.07, 5.06], [8.57, 9.97, 5.9], [1.06, 5.22, 5.86], [2.06, 2.36, 8.85], [9.84, 9.93, 8.16], [3.57, 4.7, 4.09], [1.81, 0.6, 9.22], [0.65, 2.12, 6.16], [0.3, 0.04, 1.9], [1.81, 0.72, 2.63], [5.96, 10.05, 1.61]], "Fe": [[5.56, 4.86, 9.32], [2.14, 1.47, 4.75], [0.7, 4.33, 9.3], [8.15, 0.75, 4.13], [2.45, 3.18, 3.09], [4.49, 2.92, 1.26], [9.68, 6.23, 5.31], [1.13, 5.28, 1.14], [9.6, 5.62, 2.98], [9.02, 1.97, 5.91], [1.54, 5.61, 3.77], [0.95, 6.31, 7.61], [5.27, 5.53, 5.18], [7.41, 5.49, 4.28], [8.26, 3.21, 3.31], [7.38, 2.53, 7.98], [4.24, 8.05, 5.68], [5.55, 4.08, 3.18], [3.04, 5.79, 6.09], [5.12, 6.51, 7.46], [0.08, 10.09, 10.21], [4.5, 7.48, 9.62], [10.3, 8.3, 1.58], [9.81, 4.14, 7.29], [6.5, 1.54, 2.57], [5.79, 6.95, 3.18], [6.38, 6.55, 0.6], [10.36, 1.42, 3.49], [6.08, 9.33, 9.97], [8.09, 4.75, 9.2], [6.79, 3.6, 0.8], [0.12, 1.65, 8.21], [1.37, 9.17, 7.99], [2.28, 1.12, 7.18], [6.45, 2.75, 5.17], [6.87, 0.52, 6.41], [3.11, 5.41, 8.66], [1.52, 7.09, 9.97], [0.26, 3.6, 4.85], [9.22, 4.09, 0.97], [3.61, 9.81, 8.5], [3.99, 3.23, 5.55], [7.09, 7.07, 8.79], [4.47, 0.82, 6.17], [8.19, 9.96, 1.75], [7.86, 9.22, 8.02], [9.8, 8.06, 9.12], [6.75, 9.27, 3.59], [4.44, 1.97, 3.66], [9.77, 8.35, 6.65], [1.2, 9.42, 3.62], [3.74, 1.3, 9.98], [5.53, 8.95, 7.47], [1.87, 3.63, 7.1], [8.8, 1.76, 1.45], [1.38, 7.67, 5.42], [7.29, 5.11, 6.91], [8.18, 7.51, 2.62], [9.34, 8.99, 4.18], [1.96, 7.44, 2.38], [8.39, 0.63, 9.5], [4.13, 2.57, 8.04], [0.22, 0.08, 5.96], [6.31, 1.34, 0.15], [9.37, 6.33, 0.27]], "P": [[9.05, 6.4, 7.69], [0.26, 3.66, 2.64], [5.67, 0.73, 8.42], [3.58, 6.78, 3.92], [4.96, 8.26, 1.42], [3.0, 7.54, 7.8], [5.26, 4.25, 7.06], [2.45, 9.74, 5.67], [8.53, 4.04, 5.43], [8.14, 8.34, 0.21], [9.13, 2.8, 9.62], [3.07, 3.67, 10.0], [7.5, 5.28, 2.09]], "Zr": [[7.21, 7.67, 5.78], [3.81, 5.55, 1.42], [4.02, 9.74, 3.46], [1.11, 2.11, 0.7], [2.57, 9.56, 0.74]]}}, "density": {"method": "The volume that VASP's r²SCAN gave after the learned potential's quench.", "known_error": "Against 31 measured amorphous metals it was 3% high on average, and its root-mean-square error in a change was 9%.", "g_per_cm3": 6.92}}